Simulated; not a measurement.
{"step": "TaH3Cp2* + H* → TaH2Cp2* + H2*", "abbreviations": {"Cp": "cyclopentadienyl, C5H5"}, "face": "TaSi₂(10-12)", "about": "Part of a network of reactions for the thermal atomic layer deposition of TaSi2 on itself. The slab was cut from the crystal at rev-vdW-DF2's lattice (a = 4.800, c = 6.586 Å), and is 7.6 Å thick, with its lowest 52% of atoms held and Si outermost. In rev-vdW-DF2 it had the lowest surface energy of 24 endings of 6 low-index faces that aren't polar, each in its smallest cell, at chemical potentials midway between those of the film's equilibria with its two neighbouring solids. In rev-vdW-DF2's tests of this slab with Cl, CO and an adatom, a finer k-mesh than the energies' moved an energy of adsorption by up to 0.009 eV (0.6%), a wider cell (where the site was the same) by 0.01 eV (0.7%), and more held layers by 0.06 eV (3.8%), where the percentages are of those energies' mean size.", "method": "Plane-wave PAW DFT in our DFT code. rev-vdW-DF2 made the structures and vibrations, from starts that learned potentials proposed, and r²SCAN+rVV10, optB88-vdW and RPBE are single points on those structures. optB88-vdW is close kin to rev-vdW-DF2, so their agreement shows little, and RPBE has no dispersion, so it binds large fragments too weakly. A star marks what is adsorbed. Each fragment is alone in its cell on a clean face, where a film that grows is crowded and rough. Energies are electronic, with no zero-point energy unless they say so. The slab is Ta36Si80, with its lowest 60 atoms held, in a cell of 2.04 nm² by 27.5 Å, with a dipole correction. Its k-mesh is 2×2 shifted for structures and 2×2 shifted for energies, which are extrapolated from a Gaussian smearing of 0.2 eV. Each energy had a search for lower electronic states. rev-vdW-DF2's also tested for a magnet, and the other methods have spin only where it found one. Wavenumbers are with the slab held still, so by the reduced mass the stretch of a bond to one of its atoms is too low, by up to about half where that atom is much the lighter. Reactants and products are each at their lowest found, and apart, from runs that aren't among those timed here. For a metal complex that any cycle doses, a whole silane, H2, O2, O3 and N2O, that is only among the forms in which it lands from the gas. Atoms count as bonded within 1.22 times the sum of their covalent radii plus 0.1 Å, and hollows of different stacking aren't told apart.", "search": "The learned potential PET-MAD began 36 scans and 80 guesses with the bonds half made, and refined the lowest, which it also tried at 24 other places. Another learned potential climbed from 32 copies of the lowest tops. DFT tried 4 of the lowest paths, and a lower one may exist. Moves between sites and conformers are taken to be faster than the step. One calculator jumped between all these structures, which is the likely cause of any warning on its trajectory's energy.", "known_errors": ["Against 15 barriers of small molecules on Ru, Rh, Ir and NiAl, derived from measurements (three are those of functionals that match molecular beams, one of them RPBE), the mean absolute error was 0.41 eV (46% of the mean size) in rev-vdW-DF2, 0.50 (55%) in r²SCAN+rVV10, 0.35 (39%) in optB88-vdW and 0.16 (18%) in RPBE. On average rev-vdW-DF2 put the 7 from the gas 0.56 eV (77%) too low, the 5 splittings on the surface 0.29 eV (31%) too low and the 3 recombinations 0.28 eV (22%) too high. In rev-vdW-DF2, 29 differences between them of over 0.2 eV (0.87 on average) were 58% off, and 86% had the right sign. So rev-vdW-DF2 missed our pass mark (0.2 eV and 25%, with differences under 50% off and 85% right in sign). RPBE met it. Trends between faces are barely tested. No measured case had a halogen, a precursor or a large ligand, or was on Mo or a silicide.", "In all 26 whole reactions that were checked against tabulated enthalpies (of metal halides, carbonyls and RuO₄), all four methods put the way from the gaseous precursor to the film too far uphill, by a mean 1.6 to 1.9 eV a molecule (47% to 57% of the mean size). Their spread doesn't show this error, and how it's shared among the steps is unknown.", "A random 162 steps were searched again on PET-MAD alone, about three times as hard and from another seed. In rev-vdW-DF2 its top was over 0.1 eV lower (about 14% of a typical barrier) in 24, and that much higher in 11. Only 10 of the lower ones were converged saddles that lead to the products, and those were at most 0.5 eV lower.", "As a test of the program alone, VASP made r²SCAN+rVV10 single points on the same structures for 1099 steps of smaller fragments without spin. Its barriers differed from our DFT code's by a mean 0.004 eV (0.6% of their mean size), and by at most 0.03."], "outcome": "The top is a saddle that was converged on DFT's forces, with a negative curvature along its mode. DFT relaxations from its two sides gave the structures before and after it. Those could stop at 0.05 eV/Å, so either may be a shelf and no true minimum.", "top_above_the_reactants_eV": {"rev-vdW-DF2": 0.96, "r²SCAN+rVV10": 1.07, "optB88-vdW": 0.98, "RPBE": 0.96, "range": "0.11 eV, 11% of their mean size (0.11 eV without RPBE)"}, "reaction_energy_eV": {"rev-vdW-DF2": -0.28, "r²SCAN+rVV10": -0.19, "optB88-vdW": -0.3, "RPBE": -0.34, "range": "0.15 eV, 54% of their mean size (0.11 eV without RPBE)", "signs": "agree"}, "rates": {"about": "By transition-state theory, at kT/h over the highest in free energy of the top and the two sides, with no tunnelling, diffusion or count of equivalent paths. Where two fragments meet, a constant is per site, and is to be multiplied by both coverages. The adsorbate's atoms vibrate harmonically on a rigid slab, with imaginary modes and those under 50 cm⁻¹ raised to that, which understates the entropy of what is loosely bound.", "°C": [200, 300, 400], "forward": {"rev-vdW-DF2_zero_point_change_to_the_top_eV": -0.07, "rev-vdW-DF2_prefactor_over_the_top_at_300_°C_per_s": "5.0e+12", "log10_rate_constant_per_s": {"rev-vdW-DF2": [3.2, 4.9, 6.1], "r²SCAN+rVV10": [2.0, 3.9, 5.2], "optB88-vdW": [2.9, 4.7, 5.9], "RPBE": [3.1, 4.8, 6.0], "range": [1.2, 1.0, 0.9], "range_without_RPBE": [1.2, 1.0, 0.9]}}, "backward": {"rev-vdW-DF2_zero_point_change_to_the_top_eV": 0.0, "rev-vdW-DF2_prefactor_over_the_top_at_300_°C_per_s": "7.2e+09", "log10_rate_constant_per_s": {"rev-vdW-DF2": [-3.2, -1.1, 0.4], "r²SCAN+rVV10": [-3.4, -1.2, 0.3], "optB88-vdW": [-3.6, -1.4, 0.1], "RPBE": [-3.8, -1.6, -0.1], "range": [0.6, 0.5, 0.5], "range_without_RPBE": [0.4, 0.3, 0.3]}}}, "in_rev-vdW-DF2": {"apart": {"TaH3Cp2*": "H to 1 Si; H to 1 Ta", "H*": "H to 1 Si and 1 Ta", "TaH2Cp2*": "Ta to 1 Si and 1 Ta; H to 1 Ta", "H2*": "no bond to the slab"}, "along_the_path": {"before": {"eV_against_the_top_on_the_structures_mesh": -0.86, "parting_Ta1–H24_Å": 1.75, "forming_H24–H25_Å": 2.79, "bonded": "H to 1 Si (×2); H to 1 Ta"}, "top": {"eV_against_the_top_on_the_structures_mesh": 0.0, "parting_Ta1–H24_Å": 2.19, "forming_H24–H25_Å": 0.96, "bonded": "Ta to 1 Si and 1 Ta; H to 1 Si (×2); H to 1 Ta"}, "after": {"eV_against_the_top_on_the_structures_mesh": -1.11, "parting_Ta1–H24_Å": 4.37, "forming_H24–H25_Å": 0.75, "bonded": "Ta to 1 Si and 1 Ta; H to 1 Ta"}}, "at_the_top": {"bonds_to_the_slab_Å": {"Ta1–Si(s)": [3.07], "Ta1–Ta(s)": [3.64], "H22–Si(s)": [1.82], "H23–Ta(s)": [1.96], "H25–Si(s)": [1.81]}, "own_bonds_Å": {"Ta1–C2": 2.4, "Ta1–C4": 2.39, "C2–C4": 1.43, "Ta1–C6": 2.43, "C4–C6": 1.42, "Ta1–C8": 2.41, "C6–C8": 1.41, "Ta1–C10": 2.39, "C2–C10": 1.42, "C8–C10": 1.43, "Ta1–C12": 2.39, "Ta1–C14": 2.41, "C12–C14": 1.42, "Ta1–C16": 2.39, "C14–C16": 1.43, "Ta1–C18": 2.38, "C16–C18": 1.43, "Ta1–C20": 2.39, "C12–C20": 1.43, "C18–C20": 1.42, "Ta1–H22": 1.82, "Ta1–H23": 1.93, "Ta1–H24": 2.19}, "bader_charge_e": -0.16, "bader_charges_e": {"Ta1": 1.74, "C2": -0.13, "C4": -0.18, "C6": -0.12, "C8": -0.14, "C10": -0.15, "C12": -0.15, "C14": -0.13, "C16": -0.16, "C18": -0.14, "C20": -0.14}, "work_function_eV": {"clean": 4.95, "with_it": 3.62}, "d_band_centre_of_the_bonded_atoms_when_clean_eV": 0.62, "largest_move_of_a_slab_atom_Å": 0.34, "wavenumbers_cm-1": "537i 46 54 62 73 81 87 104 152 173 282 292 320 327 341 346 512 574 587 591 599 607 747 788 798 816 818 825 827 828 830 832 842 855 860 890 898 911 922 989 996 997 1007 1010 1038 1043 1049 1056 1059 1075 1119 1119 1238 1241 1348 1352 1366 1371 1390 1411 1413 1420 1423 1454 1544 3086 3091 3122 3127 3138 3140 3146 3151 3157 3169", "structure_Å": "Ta1 0.00 0.00 2.71; C2 1.10 -1.96 3.56; H3 2.18 -2.06 3.63; C4 0.29 -2.36 2.45; H5 0.66 -2.77 1.51; C6 -1.07 -2.18 2.81; H7 -1.93 -2.43 2.18; C8 -1.12 -1.62 4.10; H9 -2.03 -1.35 4.64; C10 0.22 -1.49 4.57; H11 0.52 -1.12 5.55; C12 0.72 1.53 4.39; H13 1.50 1.24 5.10; C14 0.94 2.17 3.14; H15 1.91 2.46 2.73; C16 -0.33 2.36 2.53; H17 -0.51 2.83 1.57; C18 -1.34 1.85 3.40; H19 -2.41 1.87 3.21; C20 -0.68 1.35 4.55; H21 -1.17 0.90 5.41; H22 -1.55 -0.03 1.75; H23 1.13 0.41 1.20; H24 2.13 -0.36 2.35; H25 2.81 -0.75 1.80; Ta(s) 0.97 0.69 -0.73; Si(s) -1.36 -0.48 0.00; Si(s) 2.87 -0.93 0.00"}}, "notes": ["TaH3Cp2* is taken as it lands from the gas, with no full bond from its Ta to the slab. A form with one may be much lower, and may be the one in which it lands on another face.", "Whatever has over nine atoms other than H is in a wider cell than the rest. Each energy is taken against its own cell's clean slab."], "run_times": ["a search for a fragment's poses with the learned potential PET-MAD (140 atoms): 1,735 s on 16 vCPUs (AMD EPYC).", "a search for a step's saddles with the learned potential PET-MAD (141 atoms): 5,627 s on 16 vCPUs (AMD EPYC).", "rev-vdW-DF2 search for a saddle and its ends in our DFT code, with the learned potential PET-MAD choosing the steps, 2 runs (141 atoms): 3,206 to 6,431 s each on 16 vCPUs (AMD EPYC, Intel Xeon).", "rev-vdW-DF2 relaxation of a slab in our DFT code (116 atoms): 125 s on 16 vCPUs (AMD EPYC).", "rev-vdW-DF2 single point on a slab in our DFT code, with a search for lower electronic states, 3 runs (116 to 141 atoms): 71 to 527 s each on 16 vCPUs (AMD EPYC).", "r²SCAN+rVV10 single point on a slab in our DFT code, with a search for lower electronic states, 2 runs (116 to 141 atoms): 283 to 460 s each on 16 vCPUs (AMD EPYC, Intel Xeon).", "optB88-vdW single point on a slab in our DFT code, with a search for lower electronic states, 2 runs (116 to 141 atoms): 76 to 110 s each on 16 vCPUs (AMD EPYC, Intel Xeon).", "RPBE single point on a slab in our DFT code, with a search for lower electronic states, 2 runs (116 to 141 atoms): 64 to 72 s each on 16 vCPUs (AMD EPYC).", "searches for saddles and their ends with a learned potential, and not DFT (141 atoms): 33 s on one shared H100.", "rev-vdW-DF2 force constants of an adsorbate by finite differences in our DFT code, 5 runs (141 atoms): 1,145 to 2,361 s each on 16 vCPUs (AMD EPYC, Intel Xeon)."]}